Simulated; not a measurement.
{"formula": "V5P3", "space_group": "P6_3/mcm", "property": "electric field gradients and quadrupole couplings", "method": {"name": "r²SCAN", "program": "dft", "known_error": "In our tests on 74 crystals, none a known magnet or with a U, 83 quadrupole couplings lay typically 10% from the measured ones, but small ones can be far off, and in four salts with nearly degenerate d orbitals Fe's Mössbauer splittings were mostly 1.6 to 3 times too large."}, "notes": ["The gradients are for atoms at rest. Vzz is the tensor's principal value of largest size. A coupling is the size of eQVzz/h, for the isotope's tabulated quadrupole moment Q (Stone, IAEA, INDC(NDS)-0833, 2021). A site's number counts its element's sites in the structure's order."], "caution": "Some of these results are doubtful; see the notes after them.", "structure": {"cell": {"a": 6.923, "c": 4.787}, "sites": [["V", "4d", "1/3", "2/3", 0], ["V", "6g", 0.2551, 0, 0.25], ["P", "6g", 0.6139, 0, 0.25]], "relaxed_in": "r²SCAN", "starting_structure": "a calculated one from the Materials Project"}, "values": {"sites": {"V1": {"Vzz_1e21_V_per_m2": -2.11, "asymmetry": 0.15, "Vzz_axis": "along c (towards a neighbouring V)", "isotope": "51V", "quadrupole_coupling_size_MHz": 2.65, "highest_NQR_line_MHz": 0.567}, "V2": {"Vzz_1e21_V_per_m2": 2.76, "asymmetry": 0.64, "Vzz_axis": "along c", "isotope": "51V", "quadrupole_coupling_size_MHz": 3.47, "highest_NQR_line_MHz": 0.712}, "P": {"Vzz_1e21_V_per_m2": 3.63, "asymmetry": 0.34}}}, "ground_state": {"method": "r²SCAN", "program": "dft", "energy_above_hull_meV_per_atom": 63, "magnetic_order": "ferrimagnetic", "kind_of_order_is_decided_in_this_method": false}, "notes_on_the_results": {"notes": ["By Löwdin's projections, V1's d orbitals hold 4.18 electrons, and dxy + dx²−y² − (dxz + dyz)/2 − dz² is −0.06, with z along the axis of Vzz; V2's d orbitals hold 4.10 electrons, and dxy + dx²−y² − (dxz + dyz)/2 − dz² is +0.13, with z along the axis of Vzz. These counts move charge from anions to cations, so they compare only between sites with like neighbours, and to about 0.03 electron. A positive imbalance makes Vzz more positive, but uneven p orbitals, which aren't counted, often outweigh it.", "At P, a coarser mesh of k-points may change the gradient by up to a quarter, or by 0.04 × 10²¹ V/m² where it is small.", "The gradients are those of the magnetic state, whose order, uneven filling of the orbitals or slight distortion can give a site a gradient or an asymmetry that the structure's symmetry forbids. Where it makes a site's atoms differ, the largest is given. Vzz runs from +2.53 to +2.76 at V2. An NQR line leaves out the hyperfine field of that order, which would split it.", "The remaining notes are on the crystal's structure and ground state.", "The magnetic order is undecided, since the lowest states are too close to rank with confidence. DFT often gives a metal weak moments that the real one lacks, so this one's may not be real."]}, "run_times": {"this_property": ["r²SCAN single point with electric field gradients, 2 runs (16 atoms, spin-polarised): 47 s (420 k-points) and 1.7 min (960 k-points) on 16 vCPUs (AMD EPYC).", "r²SCAN single point (16 atoms, 704 k-points, spin-polarised): 72 s on 16 vCPUs (AMD EPYC).", "Together these used 59 vCPU-minutes."]}}